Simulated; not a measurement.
{"formula": "Mg2AgAu4Sn", "space_group": "R-3m", "property": "relaxed structure and formation energy", "method": {"name": "r²SCAN", "program": "dft", "known_error": "On alloys and other crystals with few anions or none in our tests, it missed measured formation enthalpies by 0.05 eV per atom and volumes by 1.5% on average. Its competing phases and elements may have used any of our builds. Put on one zero, their energies agreed within 0.13 meV per atom in nine of ten, but about one magnetic run in fifty ended in another state."}, "notes": ["A learned potential took the relaxation's first steps, and DFT finished it. No distortion of lower symmetry was looked for, except any that an order of spins or orbitals brings, so the crystal may be unstable against one.", "The values with spin–orbit coupling rest on a further run, with no atom moved. All the others leave it out.", "The hull is built from a list of measured and predicted phases of these elements, in the same method. Most of those were relaxed by a learned potential and then loosely by DFT, which in a few left the potential's cell as it was.", "In our tests the cohesive energies of 22 transition metals missed by 0.4 eV per atom on average, and a compound carries its elements' errors in proportion.", "The states at the Fermi level are averaged over about 0.1 eV.", "A label such as Au1 counts that element's sites, in the structure's order.", "The formation energy is relative to hcp Mg, fcc Ag, fcc Au and grey Sn.", "Our list of phases has no other structure of this formula, so none was compared.", "r²SCAN puts grey tin, the reference for Sn, about 0.1 eV per atom too far below white tin, the metal (against the real difference in Mehl et al., arXiv:2010.07168). So a metal's formation energy can be about 0.1 eV too high for each Sn atom, as our fit to measured intermetallics also finds, with a wide scatter. That changes its energy above the hull only where elemental Sn is a competing phase."], "structure": {"cell": {"a": 4.667, "c": 23.301}, "sites": [["Mg", "6c", 0, 0, 0.2549], ["Ag", "3a", 0, 0, 0], ["Au", "6c", 0, 0, 0.1224], ["Au", "6c", 0, 0, 0.3747], ["Sn", "3b", 0, 0, 0.5]], "relaxed_in": "r²SCAN", "before_relaxation": {"source": "a calculated one from the Alexandria database", "space_group": "R-3m", "cell": {"a": 4.694, "c": 23.864}, "sites": [["Mg", "6c", 0, 0, 0.2566], ["Ag", "3a", 0, 0, 0], ["Au", "6c", 0, 0, 0.1219], ["Au", "6c", 0, 0, 0.3746], ["Sn", "3b", 0, 0, 0.5]]}}, "values": {"formation_energy_eV_per_atom": -0.323, "energy_above_hull_meV_per_atom": 59, "cohesive_energy_eV_per_atom": 3.23, "band_gap_eV": 0.0, "states_at_fermi_level_per_eV_per_atom": 0.26, "unenhanced_sommerfeld_coefficient_mJ_per_K2_per_mol_of_atoms": 0.62, "density_g_per_cm3": 12.05, "volume_Å3_per_atom": 18.32, "magnetic_order": "none", "formation_energy_with_spin_orbit_eV_per_atom": -0.319, "band_gap_with_spin_orbit_eV": 0.0, "states_at_fermi_level_with_spin_orbit_per_eV_per_atom": 0.27, "dimensions_of_bonding": 3, "is_polar": false, "nearest_neighbours_Å": {"Mg–Au": 2.79, "Ag–Au": 2.85, "Au–Sn": 2.89}, "neighbours": {"Mg": "8 Au at 2.79 to 3.09 Å, 3 Ag at 3.26 Å and 3 Sn at 3.39 Å", "Ag": "8 Au (2 at 2.85 and 6 at 2.86 Å) and 6 Mg at 3.26 Å", "Au1": "1 Ag at 2.85 Å, 4 Mg (3 at 2.88 and 1 at 3.09 Å), 3 Sn at 2.89 Å and 6 Au (3 at 3.29 and 3 at 3.39 Å)", "Au2": "4 Mg (1 at 2.79 and 3 at 2.83 Å), 3 Ag at 2.86 Å, 1 Sn at 2.92 Å and 6 Au (3 at 3.29 and 3 at 3.31 Å)", "Sn": "8 Au (6 at 2.89 and 2 at 2.92 Å) and 6 Mg at 3.39 Å"}, "lowest_mixture_of_other_formulas": [{"formula": "MgAu3", "space_group": "Cmcm", "share_of_atoms": 0.389, "formation_energy_eV_per_atom": -0.408, "structure_is_from": "the Materials Project"}, {"formula": "MgAuSn", "space_group": "F-43m", "share_of_atoms": 0.375, "formation_energy_eV_per_atom": -0.473, "structure_is_from": "the Materials Project"}, {"formula": "Ag3Au", "space_group": "Pm-3m", "share_of_atoms": 0.167, "formation_energy_eV_per_atom": -0.059, "structure_is_from": "the Materials Project"}, {"formula": "Mg2Au3", "space_group": "I4/mmm", "share_of_atoms": 0.069, "formation_energy_eV_per_atom": -0.533, "structure_is_from": "Alexandria"}], "energy_above_that_mixture_meV_per_atom": 59}, "notes_on_the_results": {"notes": ["No lower state came from starting with parallel spins."]}, "run_times": {"relaxation_and_ground_state": ["The learned potential PET-MAD, first guess at the structure, which DFT may not use (8 atoms): 10 s on 4 vCPUs (Intel Xeon).", "r²SCAN single point, 5 runs (8 atoms): from 10 s (64 k-points, spin-polarised) to 18 s (256 k-points, spin-polarised, light settings) on 4 vCPUs (AMD EPYC), summing to 68 s.", "r²SCAN relaxation (8 atoms, 256 k-points, 5 steps): 24 s on 4 vCPUs (AMD EPYC).", "r²SCAN relaxation (8 atoms, 784 k-points, 4 steps): 13 s on 16 vCPUs (AMD EPYC).", "r²SCAN single point with band energies (8 atoms, 338 k-points, bands at 154 k-points): 38 s on 4 vCPUs (AMD EPYC).", "r²SCAN single point with density of states (8 atoms, 108 k-points, 864-point k-mesh for the density of states): 21 s on 4 vCPUs (AMD EPYC).", "r²SCAN+SOC single point with density of states (8 atoms, 108 k-points, 864-point k-mesh for the density of states): 17 s on 16 vCPUs (AMD EPYC).", "Together these used 19 vCPU-minutes."]}}